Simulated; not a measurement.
{"material": "amorphous Nb₀.₇Al₀.₃O₂.₂ on monolayer WSe₂", "family": "amorphous insulators on monolayer channels", "design": {"channel": "WSe2", "host": "Nb", "guest": "Al", "share": 0.3, "nitrogen": 0}, "what": "band alignment of amorphous Nb₀.₇Al₀.₃O₂.₂ and monolayer WSe₂, as the mean of 13 stacks", "method": "A stack is periodic, with one perfect trigonal prismatic sheet of 12 formula units between the two faces of a film of the insulator. The film was melted and quenched alone by the learned potential PET-MAD, with every mass set to 25 u, and four hydrogens on each face, which extra anions balance (two H₂O in an oxide). Restraints kept it within 21 Å, the anions apart, and each hydrogen on an anion near its face. That potential, with D3's dispersion, laid the sheet on the film and set the stack's height. Then r²SCAN+rVV10 relaxed its atoms for up to about eight steps at Γ, and r²SCAN at one other k-point lined up the sheet and the film's middle by the potentials at their atoms. The insulator's edges are medians over 6 cells of the glass alone, which PET-MAD quenched and r²SCAN relaxed. They are from PBE0 with 1/ε∞ of exact exchange, in one snapshot of PET-MAD's zero-point and 300 K vibrations. The sheet is cut from the 2H crystal, as r²SCAN+rVV10 relaxes that. Its edges are the free sheet's in HSE06, each moved as spin–orbit coupling moves r²SCAN's. The code is our DFT code, but for the crystal, the spin–orbit shifts and the glass's ε∞, which are VASP's. VASP is version 6.6.1, in our patched build r9 for the channel, and our patched build r10 for the permittivity. Stacks and cells of the glass are tested by their structures, with limits of our own, and those that fail are left out of the means. A stack fails if its film flew apart in the melt, if its film is polarised, if it holds a molecule of N₂, or if it partly crystallised. A cell of the glass fails for either of the last two reasons, and also counts as partly crystallised if neighbouring cations' bond-order vectors q₆ overlap by over 0.5 on average. One with a bond between two anions is also run in r²SCAN on 2×2×2 k-points, and fails unless it has a gap of at least 0.5 eV there. Any that fail several tests are counted under only one. The method's own check against measurements was made without these tests. A film counts as polarised if its ions' formal charges, such as −2 for O, add up to a dipole of over 15 e Å, or if its potential varies by over 1 eV with depth. That potential is r²SCAN's at the atoms, less the bulk glass's, averaged over each of six layers 3 Å deep, and without the part that the two surfaces share in the median of this design's films. In 6 of the 6 cells of the glass that count, the conduction edge passes over a different number of empty levels in the snapshot than at rest, so its shift with the vibrations is partly a change of level. PET-MAD gives forces in two ways, as the gradient of its energy and by a quicker direct prediction, which needn't agree with it. The glass alone was quenched with the gradient. The stacks, and the glasses in the method's own check against measurements, were quenched with the direct forces. The optical permittivity is from r²SCAN in VASP.", "check_against_measurements": {"summary": "This method failed its check, against 20 barriers for holes by photoemission on MoS₂ and WS₂ of one or more layers. A change of insulator was 1.31 eV off (root mean square), where 0.5 was allowed and predicting no change gives 1.28. The values were 1.0 eV off, and the worst, one each of TiO₂ and ZnO, 2.5 eV. Three changes of channel on silica were 0.95 eV off, against 0.57. Six conduction edges by internal photoemission were from 0.4 eV too low to 1.4 eV too high. These figures are from before hydrogen was tethered to the anions in the melt. The channel's gap, which the barrier for electrons subtracts, is unchecked, as are the density, the permittivity and the bonds.", "properties": {}}, "caveats": ["A stack has a gap if r²SCAN gives it over 0.3 eV at its one k-point. The others are averaged in, and the mean is unsound if they are the majority.", "By our own rule, a cell is partly crystallised if its cations' strongest Bragg peak is over half a perfect crystal's. Glassy ones have 0.15 to 0.4 of it, and some lie between.", "The hybrid's gaps of these glasses can miss those of real films by about 2 eV either way. Silica's is 9.9 eV against a measured 8.9 (Afanas'ev and Stesmans, 2000).", "The quick quench leaves defects in some films, such as molecules of water, or silicon with under four anions."], "caution": "Some of these results are doubtful; see the notes after them.", "percent_of_stacks_with_a_gap": 100.0, "channel_gap_ev": 1.763, "values": {"electron_barrier_ev": null, "hole_barrier_ev": 3.817, "insulator_gap_ev": null, "density_g_cm3": 3.624, "optical_permittivity": 3.648}, "standard_errors_of_sampling": {"electron_barrier_ev": null, "hole_barrier_ev": 0.094, "insulator_gap_ev": null, "density_g_cm3": 0.034, "optical_permittivity": 0.038}, "standard_deviation_between_stacks_ev": 0.307, "with_the_glass_edges_from": {"r2scan": {"electron_barrier_ev": -0.902, "hole_barrier_ev": 2.746}, "hse06": {"electron_barrier_ev": -0.571, "hole_barrier_ev": 3.47}, "dielectric_dependent_pbe0_at_rest": {"electron_barrier_ev": -0.143, "hole_barrier_ev": 4.01}}, "tests_of_the_structures": {"stacks": {"calculated": 16, "passed": 13, "polarised": 3}, "cells_of_the_glass": {"calculated": 6, "passed": 6}}, "estimate_for_four_sheets": {"how": "No such stack was calculated. Four free sheets' edges are placed by the potentials at their outermost sheet's atoms, in the monolayer's line-up. They are from a 6×6 k-mesh, which can widen the gap by about 0.1 eV.", "electron_barrier_ev": null, "hole_barrier_ev": 3.874, "channel_gap_ev": 1.59}, "definitions": "The barrier for holes is the channel's valence edge less the insulator's, and that for electrons is the insulator's conduction edge less the channel's. By our own rule, the glass's valence edge passes over one filled level for every 20 anions, which in oxides usually puts it 0.2 to 0.7 eV under the highest, and with nitrogen can put it further. Its conduction edge passes over up to as many empty levels that are spread over fewer than ten atoms.", "notes_on_the_results": {"caveats": ["The barriers rest on the dipoles of the film's faces, which the potential and the assumed amount of hydrogen set, and the standard errors leave that out. The potential feels no long-range field, and nothing keeps a film unpolarised. So a stack's barriers are for the film's middle, between faces whose own can differ by up to 1 eV in the stacks that count. An insulator that is grown on a sheet may meet it quite differently, and its screening of the sheet's gap isn't included."], "why_null": "Values of electron_barrier_ev and insulator_gap_ev that aren't known to be sound are left out."}, "run_times": ["r²SCAN and HSE06 on the channel in our DFT code, 2 runs (3 to 12 atoms): 24 to 45 s each on 16 vCPUs (AMD EPYC, Intel Xeon).", "melt and quench of the film with PET-MAD, 16 runs (140 atoms): 1,590 to 2,674 s each on 4 vCPUs (AMD EPYC).", "relaxation of the sheet on the film with PET-MAD and D3, 16 runs (176 atoms): 447 to 1,049 s each on 4 vCPUs (AMD EPYC).", "r²SCAN+rVV10 relaxation of the stack in our DFT code, 16 runs (176 atoms): 77 to 198 s each on 16 vCPUs (AMD EPYC, Intel Xeon).", "melt, quench and vibrations of the glass with PET-MAD, on its energy's gradient, 6 runs (96 atoms): 3,819 to 3,945 s each on 4 vCPUs (AMD EPYC).", "r²SCAN relaxation of the glass in our DFT code, 6 runs (96 atoms): 129 to 460 s each on 16 vCPUs (AMD EPYC, Intel Xeon).", "levels of the glass in our DFT code, once with HSE06 and twice with dielectric-dependent PBE0, 6 runs (96 atoms): 182 to 456 s each on 16 vCPUs (AMD EPYC, Intel Xeon)."]}